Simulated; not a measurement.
{"formula": "CaAlSiN3", "space_group": "Cc", "property": "relaxed structure and ground state", "method": {"name": "vdW-DF-cx", "program": "VASP 6.6.1", "in_general": "The crystal is relaxed with density functional theory in VASP, a plane-wave PAW code, using vdW-DF-cx, a nonlocal van der Waals functional, with spin. DFT starts from a learned potential's guess (PET-MAD or PET-OMat) where that lies near the starting structure, and from the starting structure too where the guess goes far. A few collinear magnetic orders are tried wherever a moment survives, and the relaxation keeps the starting symmetry unless such an order lowers it. All this is at 0 K, for perfectly ordered crystals, without zero-point energy, spin–orbit coupling or a Hubbard U. VASP gives the energies, forces and stresses, and our own optimiser moves the atoms and the cell, with the stress corrected for the finite cutoff.", "caveats": ["Al and Si are usually mixed on one site. Here they are ordered, in Cc."]}, "values": {"volume_Å3_per_atom": 11.75, "density_g_per_cm3": 3.23, "formation_energy_eV_per_atom": -1.466, "band_gap_eV": 3.36, "least_direct_gap_eV": 3.39, "magnetic_order": "none"}, "structure": {"cell": {"a": 9.875, "b": 5.662, "c": 5.045, "beta": 90.16}, "sites": [["Ca", "4a", 0, 0.1865, 0], ["Al", "4a", 0.1762, 0.3399, 0.4676], ["Si", "4a", 0.3284, 0.1577, 0.9722], ["N", "4a", -0.0049, 0.2488, 0.5094], ["N", "4a", 0.2148, 0.3595, 0.1029], ["N", "4a", 0.2937, 0.1165, 0.6289]], "relaxed_in": "vdW-DF-cx", "starting_structure": "a guess, made by putting its elements into the structure of NaSi2N3 from the Materials Project", "before_relaxation": {"space_group": "Cc", "cell": {"a": 9.791, "b": 5.683, "c": 5.047, "beta": 90}, "sites": [["Ca", "4a", 0, 0.1641, 0], ["Al", "4a", 0.1707, 0.3461, 0.4715], ["Si", "4a", 0.3293, 0.1539, 0.9715], ["N", "4a", 0, 0.2733, 0.5141], ["N", "4a", 0.2191, 0.3747, 0.124], ["N", "4a", 0.2809, 0.1253, 0.624]]}}, "notes_on_the_results": {"notes": ["Relaxed CaAlSiN₃: space group Cc, 12 atoms in the primitive cell, 11.75 Å³ per atom, 3.23 g/cm³", "Neighbours: Ca has 5 N at 2.39 to 2.59 Å [1 more N at 3.20 Å]. Al has 4 N (2 at 1.87, 1 at 1.88 and 1 at 1.90 Å) [AlN₄ tetrahedron, angles 105 to 114°]. Si has 4 N (1 at 1.73, 1 at 1.74 and 2 at 1.78 Å) [SiN₄ tetrahedron, angles 106 to 114°]. N1 has 1 Si at 1.74 Å, 1 Al at 1.87 Å (Si–N–Al 144°) and 3 Ca (1 at 2.47, 1 at 2.50 and 1 at 2.59 Å). N2 has 1 Si at 1.73 Å, 2 Al at 1.87 and 1.88 Å and 1 Ca at 2.39 Å. N3 has 2 Si at 1.78 Å, 1 Al at 1.90 Å and 1 Ca at 2.41 Å. The shortest Ca–Al distance is 3.05 Å, Ca–Si 3.06 Å, Si–Si 3.09 Å, Al–Si 3.10 Å, Al–Al 3.11 Å and Ca–Ca 3.29 Å.", "Formation energy: −1.466 eV per atom, from fcc Ca (space group Fm-3m), fcc Al (space group Fm-3m), Si (space group Fd-3m) and N₂ molecules.", "Magnetism: no moments survive from a start with parallel spins.", "Band gap (vdW-DF-cx): 3.36 eV, indirect, from a point near k = (0, 0, 0.17) to Γ. At their nearest, the two edges' k-points lie 0.21 Å⁻¹ apart. The least direct gap is 3.39 eV, at Γ. Here k is in the reciprocal axes of the conventional cell."]}, "run_times": {"this_calculation": ["The learned potential PET-MAD, first guess at the structure, which DFT may not use (12 atoms): 11 s on 4 vCPUs (AMD EPYC).", "VASP, vdW-DF-cx single point, 2 runs (12 atoms): 33 s (36 k-points, spin-polarised, light settings) and 89 s (144 k-points) on 16 vCPUs (AMD EPYC).", "The learned potential PET-OMat, finite-difference Hessian to precondition DFT's relaxation (12 atoms): 17 s on 4 vCPUs (Intel Xeon).", "VASP, vdW-DF-cx relaxation (12 atoms, 36 k-points, 3 steps): 77 s on 16 vCPUs (AMD EPYC).", "VASP, vdW-DF-cx single point with band energies (12 atoms, 72 k-points, bands at 136 k-points): 88 s on 16 vCPUs (Intel Xeon).", "Together these used 78 vCPU-minutes."]}}